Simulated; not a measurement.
{"formula": "KAl3(SO4)2(OH)6", "space_group": "R-3m", "property": "relaxed structure and ground state", "method": {"name": "rev-vdW-DF2", "program": "VASP 6.6.1", "in_general": "The crystal is relaxed with density functional theory in VASP, a plane-wave PAW code, using rev-vdW-DF2, a nonlocal van der Waals functional, with spin. DFT starts from a learned potential's guess (PET-MAD or PET-OMat) where that lies near the starting structure, and from the starting structure too where the guess goes far. A few collinear magnetic orders are tried wherever a moment survives, and the relaxation keeps the starting symmetry unless such an order lowers it. All this is at 0 K, for perfectly ordered crystals, without zero-point energy, spin–orbit coupling or a Hubbard U. VASP gives the energies, forces and stresses, and our own optimiser moves the atoms and the cell, with the stress corrected for the finite cutoff."}, "structure": {"cell": {"a": 7.023, "c": 17.164}, "sites": [["K", "3a", 0, 0, 0], ["Al", "9d", 0.5, 0, 0.5], ["H", "18h", 0.1359, 0.8641, 0.5539], ["S", "6c", 0, 0, 0.3053], ["O", "6c", 0, 0, 0.3912], ["O", "18h", 0.1159, 0.8841, 0.7243], ["O", "18h", 0.1262, 0.8738, 0.1399]], "relaxed_in": "rev-vdW-DF2", "starting_structure": "a measured one from the Crystallography Open Database", "before_relaxation": {"space_group": "R-3m", "cell": {"a": 7.02, "c": 17.223}, "sites": [["K", "3a", 0, 0, 0], ["Al", "9d", 0.5, 0, 0.5], ["H", "18h", 0.1593, 0.8407, 0.5467], ["S", "6c", 0, 0, 0.3029], ["O", "6c", 0, 0, 0.3871], ["O", "18h", 0.1155, 0.8845, 0.7266], ["O", "18h", 0.1259, 0.8741, 0.1426]]}}, "values": {"volume_Å3_per_atom": 9.4, "density_g_per_cm3": 2.81, "formation_energy_eV_per_atom": -1.933, "band_gap_eV": 5.59, "least_direct_gap_eV": 6.08, "magnetic_order": "none"}, "measured": ["Measured at an unlisted temperature: a = 7.020 Å and c = 17.223 Å (Neues Jahrbuch für Mineralogie, Monatshefte, page 406, 1976; COD 9009284). The relaxed volume is 0.3% smaller. In the measured cell, the relaxed fractional coordinates put every atom but H within 0.08 Å of its measured place, and every H within 0.31 Å. A measured place of H is often rough, above all where it was found with X-rays, which hardly see H and put it too near the atom that it is bonded to."], "notes_on_the_results": {"notes": ["Relaxed KAl₃(SO₄)₂(OH)₆: space group R-3m, 26 atoms in the primitive cell, 9.40 Å³ per atom, 2.81 g/cm³", "Neighbours: K has 12 O (6 at 2.82 and 6 at 2.85 Å) [distorted KO₁₂ icosahedron]. Al has 6 O (4 at 1.89 and 2 at 1.97 Å) [AlO₆ octahedron]. H has 1 O at 0.98 Å, and faces 1 O at 1.90 Å (O–H···O 179°). S has 4 O (1 at 1.47 and 3 at 1.50 Å). O1 has 1 S at 1.47 Å. O2 has 1 S at 1.50 Å, 1 Al at 1.97 Å (S–O–Al 128°) and 1 K at 2.82 Å. O3 has 1 H at 0.98 Å, 2 Al at 1.89 Å (Al–O–Al 137°) and 1 K at 2.85 Å. The shortest K–Al distance is 3.51 Å and Al–Al 3.51 Å.", "DFT ends in this structure both from the starting structure and from a learned potential's guess.", "Formation energy: −1.933 eV per atom, from bcc K (space group Im-3m), fcc Al (space group Fm-3m), H₂ molecules, orthorhombic S₈ (space group Fddd) and O₂ molecules.", "Magnetism: no moments survive from a start with parallel spins.", "Band gap (rev-vdW-DF2): 5.59 eV, indirect, from the zone-boundary point k = (0.5, 0, 0.5) to Γ. The least direct gap is 6.08 eV, at Γ. Here k is in the reciprocal axes of the conventional cell."]}, "run_times": {"this_calculation": ["VASP, rev-vdW-DF2 single point, 3 runs (26 atoms): from 59 s to 66 s (both of those: 3×3×3 k-mesh, spin-polarised, light settings) on 32 vCPUs, summing to 3.1 min.", "The learned potential PET-OMat, finite-difference Hessian to precondition DFT's relaxation, 2 runs (26 atoms): 16 to 19 s each on 4 vCPUs (Intel Xeon).", "VASP, rev-vdW-DF2 relaxation, 2 runs (26 atoms): 88 s (3×3×3 k-mesh, 4 steps) and 4.9 min (16 k-points, 14 steps) on 32 vCPUs (AMD EPYC).", "VASP, rev-vdW-DF2 single point with band energies (26 atoms, 50 k-points, bands at 41 k-points): 78 s on 32 vCPUs (AMD EPYC).", "Together these used 5.8 vCPU-hours."]}}